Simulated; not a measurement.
{"formula": "Sr2ZnHfS5", "space_group": "Cmc2_1", "property": "Bader charges", "method": {"name": "r²SCAN, with Bader's analysis of the density", "program": "our DFT code", "known_error": "In our tests on over 100 crystals, our DFT code's and VASP's mean charges of an element differed by 0.01 e in the median, and by about 0.3 e at most, in perchlorates, where our DFT code's match a calculation with all the electrons."}, "notes": ["Sites are numbered by element in the order of the structure's list, and are given only where an element's atoms differ by 0.05 e or more.", "A Bader charge is not an oxidation state: in a salt it's usually smaller, and in an alloy it also counts how the atoms share the space.", "Our own script averages the atoms' charges, and gives any maximum of the density on a bond between two like atoms of a non-metal or metalloid to those atoms.", "The values leave out spin–orbit coupling.", "The remaining notes are on the crystal's structure and ground state.", "The gap in r²SCAN is typically 20 to 30% too narrow, by our tests."], "structure": {"cell": {"a": 3.875, "b": 17.241, "c": 12.283}, "sites": [["Sr", "4a", 0, 0.1078, 0], ["Sr", "4a", 0, 0.1255, 0.3705], ["Zn", "4a", 0, 0.4447, 0.237], ["Hf", "4a", 0, 0.2109, 0.6643], ["S", "4a", 0, 0.0612, 0.6338], ["S", "4a", 0, 0.2845, 0.0247], ["S", "4a", 0, 0.3037, 0.3048], ["S", "4a", 0, 0.3539, 0.6794], ["S", "4a", 0, 0.4999, 0.4023]], "relaxed_in": "r²SCAN", "starting_structure": "a calculated one from the Alexandria database"}, "values": {"mean_charges_e": {"Sr": 1.55, "Zn": 0.92, "Hf": 2.27, "S": -1.26}, "charges_of_unlike_sites_e": {"S1": -1.11, "S2": -1.3, "S3": -1.27, "S4": -1.34, "S5": -1.27}, "mean_basin_volumes_Å3": {"Sr": 18.5, "Zn": 12.9, "Hf": 12.5, "S": 28.6}}, "ground_state": {"method": "r²SCAN", "program": "our DFT code", "energy_above_hull_meV_per_atom": 24, "magnetic_order": "none"}, "run_times": {"this_property": ["Our DFT code, r²SCAN single point with Bader charges (18 atoms, 120 k-points): 57 s on 4 vCPUs (AMD EPYC)."]}}